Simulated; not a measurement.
{"formula": "KCoRhCl6", "space_group": "C2", "property": "magnetic ordering temperature, exchange couplings and magnons", "method": {"name": "r²SCAN+U+rVV10 (U = 2.3 eV on Co) fit to collinear orders' energies, with a classical Monte Carlo", "program": "The DFT code and UppASD 6.0.2", "known_error": "On oxides and fluorides with a U it was mostly too low, and came within a quarter of the measured ordering temperature for 7 of 9 in our first test but only 1 of 11 in a second, where it gave 0.1 to 2 times the measured one, and it was far too high for a ferromagnetic iodide."}, "notes": ["These values belong to the calculated collinear order, which may well not be the real one, and another order would have others.", "The couplings are from the energies of collinear orders, with the relaxed crystal held. 20 runs were made, in cells of up to 36 atoms. The k-meshes have 12 to 24 points.", "The model leaves out anisotropy, which can hold a collinear order against a small gain.", "The Curie–Weiss temperature is much rougher than an ordering temperature, and can have the wrong sign where couplings compete.", "A coupling's neighbours are the number of such pairs that an atom of its first site has, on average.", "With the same couplings, quantum spins S would have mean-field and Curie–Weiss temperatures (S + 1)/S times as large as these classical ones.", "With a U the couplings and magnons may still be too strong. Classical spins order too low, which can hide that in the temperature.", "The remaining notes are on the crystal's structure and ground state.", "The crystal's structure is within 0.1 Å of space group P312.", "In our tests on five chlorides and bromides, the gap in r²SCAN with a U was up to 1.5 eV too narrow.", "r²SCAN+U+rVV10 can choose the wrong magnetic order, or give one to a crystal that really has none.", "With a U, an order of the d orbitals can distort a crystal far more than it really does."], "caution": "Some of these results are doubtful; see the notes after them.", "structure": {"cell": {"a": 6.164, "b": 10.738, "c": 6.897, "beta": 90.07}, "sites": [["K", "2a", 0, 0, 0], ["Co", "2b", 0, 0.667, 0.5], ["Rh", "2b", 0, 0.334, 0.5], ["Cl", "4c", 0.1338, 0.4946, 0.6971], ["Cl", "4c", 0.1714, 0.1844, 0.6962], ["Cl", "4c", 0.1885, 0.8225, 0.6946]], "relaxed_in": "r²SCAN+U+rVV10 (U = 2.3 eV on Co)", "starting_structure": "a calculated one from the Alexandria database"}, "values": {"curie_temperature_K": null, "mean_field_temperature_K": null, "curie_weiss_temperature_K": -0.86, "model_keeps_the_order": false, "magnon_bandwidth_meV": null, "mean_spins_with_what_they_induce_μB": {"Co": 3.0}, "chief_couplings": [{"pair": "Co–Co", "distance_Å": 6.16, "neighbours": 2, "J_meV": -0.04}, {"pair": "Co–Co", "distance_Å": 6.19, "neighbours": 4, "J_meV": -0.03}, {"pair": "Co–Co", "distance_Å": 6.9, "neighbours": 2, "J_meV": 0.0}, {"pair": "Co–Co", "distance_Å": 9.26, "neighbours": 2, "J_meV": -0.01}, {"pair": "Co–Co", "distance_Å": 9.26, "neighbours": 10, "J_meV": 0.0}]}, "ground_state": {"method": "r²SCAN+U+rVV10", "program": "dft", "energy_above_hull_meV_per_atom": 25, "magnetic_order": "ferromagnetic", "kind_of_order_is_decided_in_this_method": false}, "notes_on_the_results": {"notes": ["They are fitted to E = −Σ J e·e over pairs of unit vectors, so a positive J favours parallel spins. There are 7 couplings, out to 9.3 Å, which take in those of longer bonds. The fit misses the energies by 0.00 meV per spin, where those energies span 0.16 meV per spin. One of the orders lies 0.16 meV per spin below the calculated order.", "All of one atom's couplings add up to: Co −0.22 meV.", "Cooled in UppASD, the model ends in a spiral with a period of about 9.4 Å, 0.17 meV per spin below this order. In that state the Co–Co pairs at 6.16 Å that are parallel in this order have a mean cosine of −0.65, and the Co–Co pairs at 6.19 Å that are parallel in this order have a mean cosine of −0.42.", "In a classical Monte Carlo (UppASD) the cooled state orders at 0.24 K, against 0.43 K in mean field. Since that state isn't the collinear order that was calculated, neither of its temperatures is given as a value.", "The remaining notes are on the crystal's structure and ground state.", "The crystal's relaxation began in space group P312 with 9 atoms in the primitive cell, and didn't keep that symmetry.", "The magnetic order is undecided, since the lowest states are too close to rank with confidence."]}, "run_times": {"this_property": ["r²SCAN+U+rVV10 single point, 20 runs (spin-polarised): from 14 s (18 atoms, 24 k-points) to 67 s (36 atoms, 12 k-points) on 16 vCPUs (Intel Xeon), summing to 11 min.", "UppASD, classical Heisenberg Monte Carlo temperature scan with the model's ground state (1 spin and 10 couplings per cell, supercells of some thousands of spins): 51 s on 16 vCPUs (AMD EPYC).", "Together these used 3.1 vCPU-hours."]}}